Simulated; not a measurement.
{"formula": "La2RhZn3Ga4", "space_group": "P-4m2", "property": "plasma frequency and Fermi velocity", "method": {"name": "r²SCAN", "program": "The DFT code and BoltzTraP2 26.3.1", "known_error": "In our tests on 28 metals, its plasma frequencies missed the measured ones by 13% in the median and were mostly too high, most of all in the magnets Fe and FeSn, at 1.7 and 2.6 times the measured."}, "notes": ["BoltzTraP2 interpolated the bands from 276 irreducible k-points. The sums over the Fermi surface are at 300 K, without spin–orbit coupling. The plasma frequency is Drude's, unscreened. All electrons are taken to have one mean free path λ, which isn't calculated. Correlations that make electrons heavier are left out."], "values": {"plasma_frequency_eV": 4.23, "rms_fermi_velocity_1e5_m_per_s": 5.07, "resistivity_times_mean_free_path_1e-16_ohm_m2": 15.2, "lowest_plasma_frequency_eV": 3.75, "highest_plasma_frequency_eV": 4.45, "resistivity_times_mean_free_path_along_best_axis_1e-16_ohm_m2": 13.7, "resistivity_times_mean_free_path_along_worst_axis_1e-16_ohm_m2": 19.2}, "structure": {"cell": {"a": 4.308, "c": 10.416}, "sites": [["La", "2g", 0, 0.5, 0.2458], ["Rh", "1a", 0, 0, 0], ["Zn", "1b", 0.5, 0.5, 0], ["Zn", "2g", 0, 0.5, 0.6347], ["Ga", "1c", 0.5, 0.5, 0.5], ["Ga", "1d", 0, 0, 0.5], ["Ga", "2g", 0, 0.5, 0.8755]], "relaxed_in": "r²SCAN", "starting_structure": "a calculated one from the Alexandria database"}, "ground_state": {"method": "r²SCAN", "program": "dft", "energy_above_hull_meV_per_atom": 61, "magnetic_order": "none"}, "notes_on_the_results": {"notes": ["The plasma frequency is 4.45 eV in the ab plane and 3.75 along c, with a root mean square of 4.23. On their own k-mesh, these sums have 0.51 states per eV and atom at the Fermi level.", "The resistivity times λ is 13.7 × 10⁻¹⁶ Ω m² in the ab plane and 19.2 along c, with a harmonic mean of 15.2."]}, "run_times": {"this_property": ["r²SCAN single point with band energies (10 atoms, 256 k-points, bands at 50 k-points): 20 s on 4 vCPUs (AMD EPYC).", "r²SCAN single point with band energies, 4 runs (10 atoms, 256 k-points): from 12 s (bands at 115 k-points) to 35 s (bands at 320 k-points) on 16 vCPUs (AMD EPYC), summing to 94 s.", "BoltzTraP2, band interpolation and Boltzmann transport, 3 runs (10 atoms, 6 bands): from 4 s (50 irreducible k-points) to 5 s (276 irreducible k-points) on 4 vCPUs (AMD EPYC), summing to 13 s.", "Together these used 27 vCPU-minutes."]}}